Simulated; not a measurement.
{"formula": "Zr3TeCl7", "space_group": "P3m1", "property": "effective masses", "method": {"name": "r²SCAN+rVV10 without spin–orbit coupling or phonons, as the bare bands' conductivity masses, averaged over each edge's carriers at 300 K", "program": "The DFT code and BoltzTraP2 26.3.1"}, "notes": ["A carrier's mass is the harmonic mean over directions.", "The distance to the next band is the least at one k-point, among the states within 0.1 eV of the edge.", "The masses are averaged over magnetic domains.", "The moments are held in their order, which a real crystal may have lost at 300 K. Another order, even of nearly the same energy, can halve or double a heavy mass.", "The remaining notes are on the crystal's structure and ground state.", "Without a U, the gap in r²SCAN+rVV10 of a compound with moments on an open d shell can be several times too narrow.", "r²SCAN+rVV10 can choose the wrong magnetic order, or give one to a crystal that really has none."], "caution": "Some of these results are doubtful; see the notes after them.", "values": {"electron_mass_mₑ": 10, "electron_masses_by_direction_mₑ": {"in the ab plane": 21, "along c": 4.9}, "electron_density_of_states_mass_mₑ": 6.8, "effective_density_of_conduction_states_at_300_K_per_cm3": 4.4e+20, "distance_to_the_next_conduction_band_of_its_spin_eV": 0.26, "hole_mass_mₑ": 8.4, "hole_masses_by_direction_mₑ": {"in the ab plane": 7.7, "along c": 10}, "hole_density_of_states_mass_mₑ": 7.8, "effective_density_of_valence_states_at_300_K_per_cm3": 5.4e+20, "distance_to_the_next_valence_band_of_its_spin_eV": 0.0}, "structure": {"cell": {"a": 7.306, "c": 6.601}, "sites": [["Zr", "3d", 0.1509, 0.8491, 0], ["Te", "1a", 0, 0, 0.3134], ["Cl", "1b", "1/3", "2/3", 0.7786], ["Cl", "3d", 0.4964, 0.5036, 0.2015], ["Cl", "3d", 0.8341, 0.1659, 0.7661]], "relaxed_in": "r²SCAN+rVV10", "starting_structure": "a calculated one from the Alexandria database"}, "ground_state": {"method": "r²SCAN+rVV10", "program": "dft", "energy_above_hull_meV_per_atom": 5, "magnetic_order": "antiferromagnetic"}, "notes_on_the_results": {"notes": ["The gap of these bands, 0.65 eV, is well under HSE06's, 1.17, so their edges may be other states than the real ones, or have other shapes.", "The magnetic cell is twice as large as the crystal's primitive cell. That folds the bands, so the next band can be the same one, brought from another wavevector.", "The remaining notes are on the crystal's structure and ground state.", "In its magnetic order, a distortion shifts atoms by up to 0.01 Å, which is averaged out in the structure that is given."], "on_the_method": {"known_error": "We have no test on magnets or on bands as narrow as its electrons' and holes', whose masses depend strongly on the functional, and whose real carriers often hop as small polarons."}}, "run_times": {"this_property": ["r²SCAN+rVV10 single point with band energies, 5 runs (22 atoms, 72 k-points, spin-polarised): from 36 s (bands at 1 k-point) to 5.1 min (bands at 320 k-points) on 16 vCPUs (Intel Xeon), summing to 14 min.", "BoltzTraP2, band interpolation and Boltzmann transport (22 atoms, 12 bands, 205 irreducible k-points): 3 s on 4 vCPUs (Intel Xeon).", "Together these used 3.7 vCPU-hours."]}}